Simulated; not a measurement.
{"material": "amorphous P₁₁Te₈₉", "family": "selector and phase-change alloys", "design": {"base": "Te", "second": "P", "second_percent": 11, "third": null, "third_percent": 0, "fourth": null, "fourth_percent": 0}, "nominal_atomic_percent": {"P": 11.0, "Te": 89.0}, "method": "One cell of this glass, which learned potentials quenched from the melt and DFT then relaxed. One cell's values scatter about the glass's. The melts were cooled under a load, which was chosen to bring six trial glasses near their measured densities. So fast a quench leaves more disorder than a real glass has, and the composition may really crystallise or unmix. VASP then calculated the cells in r²SCAN+rVV10 at one k-point, without spin. A cell counts as relaxed if no force is over 0.15 eV/Å. A learned potential proposes how the ions follow a strain or a field, and directions in which it slides are pinned. That can leave one cell's modulus a fifth too high. The moduli are Voigt's averages, an upper bound. Neighbours are counted within 0.4 Å of the sum of their covalent radii but not across four-membered rings, and their means are over the atoms. The mean bond length averages each kind of bond's median. The formation energy is from the elements' crystals and molecules, whose runs had their own cutoff and k-meshes, with no correction. The electrons' responses are plain r²SCAN's. The spectrum is of independent electrons on a finer mesh, with the empty bands raised by HSE06's shift. Tauc's line is fitted where α is 100,000 to 400,000 per cm. The index is at 1550 nm, from that spectrum alone. The index leaves out the defects' absorption, below the Tauc gap or under 0.25 eV in r²SCAN. A nearly gapless cell's index can be a fifth from the others'.", "check_against_measurements": {"summary": "Against measurements on chalcogenide films and glasses, this method's mean error, and its root-mean-square error in a change, were: density 3% low and 4% (32 cases, and 1 with no value); Young's modulus 14% low and 20% (32 cases); index 7% high and 11% (18 cases); dielectric constant κ 4% high and 24% (8 cases, and 2 with no value); Tauc gap 22% low and 29% (27 cases). Over amorphous materials of all sorts, they were 1% high and 2% for 50 bond lengths, and 1% high and 13% for 53 coordination numbers. Between like materials the Tauc gap did no better than predicting no change. There were too few cases to judge dielectric constant κ. No formation energy or thermal conductivity was compared.", "properties": {"density": {"bar": "met", "least_change_taken_as_resolved": "10%"}, "Young's modulus": {"bar": "missed, with an error in a change of 20%, against a bar of 13% and 44% for predicting no change", "least_change_taken_as_resolved": "22%"}, "refractive index": {"bar": "missed, with an error in a change of 11%, against a bar of 3.5% and 22% for predicting no change", "least_change_taken_as_resolved": "13%"}, "mean bond length": {"bar": "missed, with an error in a change of 2.7% among films, against a bar of 2% and 22% for predicting no change", "least_change_taken_as_resolved": "4%"}, "mean coordination number": {"bar": "missed, with an error in a change of 13% (15% among films), against a bar of 10% and 69% for predicting no change", "least_change_taken_as_resolved": "17%"}}, "failed": {"Tauc gap, between like materials": "an error in a change of 29%, against a bar of 9% and 24% for predicting no change"}}, "atoms_in_the_cell": {"P": 12, "Te": 92}, "density_g_per_cm3": 5.546, "youngs_modulus_gpa": 22.554, "mean_coordination": 2.365, "mean_bond_length_angstrom": 2.779, "formation_energy_ev_per_atom": 0.139, "refractive_index": 5.219, "tauc_gap_ev": 0.523, "bulk_modulus_gpa": 17.402, "shear_modulus_gpa": 8.783, "hse06_gap_between_levels_at_gamma_ev": 0.285, "failures": ["It gave no response to a field. Its gap in r²SCAN is under 0.25 eV, which is too narrow for a finite field."], "structure_from_the_learned_potential": {"cubic_cell_side_angstrom": 15.147, "positions_angstrom": {"P": [[4.308, 9.493, 4.689], [3.889, 10.237, 1.369], [5.378, 7.897, 3.608], [7.007, 5.769, 7.469], [2.826, 10.293, 3.301], [7.142, 9.169, 1.347], [5.041, 8.344, 1.422], [5.224, 4.469, 7.731], [5.467, 11.613, 2.007], [5.93, 10.95, 4.085], [8.657, 4.391, 8.123], [7.256, 9.163, 3.605]], "Te": [[0.621, 6.869, 10.303], [12.858, 5.393, 7.444], [13.294, 12.593, 6.276], [10.401, 3.353, 11.237], [0.642, 11.322, 5.732], [7.122, 5.453, 4.925], [1.607, 13.16, 8.109], [12.363, 6.193, 14.004], [6.927, 12.777, 13.613], [2.255, 1.637, 14.721], [9.781, 11.836, 10.402], [5.881, 3.278, 2.495], [6.837, 13.531, 10.004], [7.696, 14.533, 0.701], [9.713, 9.249, 13.285], [10.574, 14.841, 9.334], [9.367, 12.215, 1.619], [1.575, 11.307, 12.316], [11.469, 7.495, 10.637], [13.213, 10.887, 13.147], [14.931, 10.25, 1.425], [6.024, 5.535, 0.217], [4.395, 14.185, 13.39], [11.423, 3.189, 14.302], [2.799, 5.788, 1.309], [4.263, 7.686, 10.981], [2.631, 1.611, 3.025], [7.502, 7.716, 9.752], [0.437, 7.924, 13.438], [14.562, 1.805, 8.293], [8.464, 12.819, 4.236], [12.285, 10.087, 7.206], [0.577, 9.559, 9.434], [12.309, 12.58, 2.014], [3.188, 8.154, 13.495], [2.62, 0.472, 5.599], [3.932, 12.157, 6.785], [13.976, 13.496, 13.99], [0.234, 4.843, 1.859], [1.136, 8.474, 3.093], [5.302, 4.361, 10.251], [3.657, 6.453, 7.319], [2.351, 13.42, 0.33], [10.774, 9.171, 1.352], [14.624, 1.95, 14.411], [3.248, 5.805, 4.527], [6.143, 13.739, 7.317], [11.884, 3.386, 1.964], [4.089, 12.131, 11.325], [15.01, 0.985, 2.601], [12.711, 5.039, 10.778], [7.585, 2.093, 7.765], [8.262, 1.105, 12.165], [10.465, 7.194, 4.746], [10.345, 13.749, 6.375], [11.49, 9.68, 4.051], [9.834, 12.042, 13.473], [11.812, 1.104, 5.235], [10.455, 7.31, 8.011], [12.146, 14.811, 11.721], [6.115, 1.591, 10.118], [9.043, 3.475, 2.355], [7.258, 3.484, 13.598], [5.68, 1.548, 0.2], [11.632, 2.026, 8.107], [2.452, 2.069, 8.241], [14.77, 0.549, 5.473], [8.286, 6.895, 1.14], [12.802, 7.225, 1.412], [3.857, 9.823, 9.089], [6.597, 9.848, 8.262], [8.696, 0.688, 3.36], [3.096, 14.853, 9.76], [7.124, 8.697, 12.432], [0.593, 5.645, 7.754], [6.104, 1.118, 4.378], [14.696, 2.005, 11.285], [15.112, 5.108, 13.859], [9.672, 11.101, 7.479], [0.605, 13.928, 11.823], [1.953, 3.471, 10.895], [11.938, 0.234, 2.272], [9.324, 3.874, 5.681], [0.421, 8.685, 6.706], [13.041, 5.986, 4.703], [8.85, 5.51, 12.119], [12.617, 11.168, 10.482], [2.896, 4.253, 13.889], [10.512, 0.343, 13.959], [0.16, 12.829, 2.463], [0.755, 4.411, 4.717], [4.112, 13.813, 2.435]]}}, "structure_relaxed_by_dft": {"cubic_cell_side_angstrom": 15.363, "positions_angstrom": {"P": [[4.594, 9.774, 4.656], [3.943, 10.337, 1.345], [5.615, 8.086, 3.625], [6.983, 5.578, 7.568], [2.989, 10.452, 3.331], [7.129, 9.106, 1.08], [5.018, 8.402, 1.493], [5.209, 4.307, 7.908], [5.522, 11.783, 1.807], [6.14, 11.199, 3.857], [8.61, 4.177, 8.204], [7.441, 9.386, 3.293]], "Te": [[0.479, 7.248, 10.638], [12.951, 5.431, 7.613], [13.483, 12.784, 6.117], [10.484, 3.37, 11.417], [0.617, 11.407, 5.83], [7.142, 5.308, 5.018], [1.645, 13.465, 8.096], [12.63, 6.339, 14.243], [6.94, 13.108, 13.678], [2.131, 1.896, 15.017], [9.963, 12.067, 10.522], [5.788, 2.969, 2.519], [6.915, 13.544, 10.143], [7.865, 14.79, 0.614], [10.038, 9.422, 13.46], [10.671, 15.088, 9.559], [9.635, 12.413, 1.534], [1.57, 11.553, 12.388], [11.67, 7.464, 10.856], [13.435, 11.051, 13.259], [15.025, 10.216, 1.678], [6.022, 5.486, 0.234], [4.387, 14.47, 13.448], [11.508, 3.089, 14.365], [2.534, 6.449, 1.428], [4.383, 7.702, 11.077], [2.599, 2.014, 2.684], [7.859, 7.934, 9.939], [0.678, 8.038, 13.66], [14.464, 1.851, 8.448], [8.827, 13.36, 4.451], [12.381, 10.37, 7.247], [0.734, 9.892, 9.63], [12.486, 12.698, 1.998], [3.455, 8.522, 13.491], [3.312, 1.161, 5.405], [3.94, 12.297, 6.901], [14.199, 13.621, 14.164], [0.137, 5.188, 2.013], [1.347, 8.555, 3.292], [5.476, 4.208, 10.412], [3.624, 6.324, 7.583], [2.195, 13.542, 0.428], [10.725, 9.307, 1.377], [14.632, 2.212, 14.665], [3.135, 5.916, 4.868], [6.123, 13.845, 7.441], [11.901, 3.285, 1.891], [4.102, 12.417, 11.413], [15.294, 1.067, 2.947], [12.938, 4.991, 11.027], [7.63, 1.902, 7.806], [8.357, 1.141, 12.274], [10.518, 7.264, 4.894], [10.712, 14.205, 6.37], [11.469, 9.728, 4.11], [9.861, 12.183, 13.959], [12.199, 0.955, 5.17], [10.797, 7.392, 8.182], [12.3, 14.965, 11.809], [6.248, 1.362, 10.276], [9.168, 3.585, 2.375], [7.36, 3.537, 13.827], [5.721, 1.403, 0.084], [11.646, 2.115, 8.23], [2.278, 2.244, 8.642], [0.698, 0.106, 5.475], [8.244, 6.796, 1.301], [12.897, 7.486, 1.416], [4.027, 9.862, 9.219], [6.801, 9.904, 8.334], [8.974, 0.666, 3.188], [3.05, 15.128, 9.855], [7.47, 8.849, 12.626], [0.447, 5.858, 8.094], [6.287, 0.867, 4.321], [14.693, 2.015, 11.394], [15.305, 5.278, 14.198], [9.81, 11.251, 7.786], [0.546, 14.176, 11.986], [1.823, 3.41, 11.115], [12.147, 0.163, 2.322], [9.375, 3.776, 5.729], [0.27, 8.835, 6.997], [13.193, 6.162, 4.913], [9.02, 5.552, 12.376], [12.823, 11.303, 10.625], [2.959, 4.501, 14.417], [10.666, 0.3, 14.079], [0.308, 12.814, 2.523], [0.582, 4.667, 4.971], [4.147, 13.907, 2.353]]}}, "run_times": ["melt and quench on a learned NEP in LAMMPS, and an anneal on PET-MAD-S 1.6, 6 runs (97 to 104 atoms): 1,280 to 1,867 s each on 4 vCPUs (AMD EPYC).", "r²SCAN+rVV10 relaxation in VASP, 6 runs (97 to 104 atoms): 1,602 to 4,271 s each on 16 vCPUs (AMD EPYC).", "a step, with no result, 4 runs: 134 to 9,501 s each on 16 vCPUs (AMD EPYC).", "r²SCAN+rVV10 elastic constants in VASP, 4 runs (97 to 104 atoms): 1,611 to 3,363 s each on 16 vCPUs (AMD EPYC).", "HSE06 levels in VASP, 4 runs (97 to 104 atoms): 189 to 295 s each on 16 vCPUs (AMD EPYC, Intel Xeon).", "r²SCAN optical spectrum in VASP, 4 runs (97 to 104 atoms): 510 to 934 s each on 16 vCPUs (AMD EPYC, Intel Xeon).", "r²SCAN+rVV10 elastic constants in VASP, with no result, 2 runs: 206 to 314 s each on 16 vCPUs (AMD EPYC, Intel Xeon)."]}